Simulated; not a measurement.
{"formula": "GaAl7N8", "space_group": "Cm", "property": "a dopant's or impurity's charge states, levels and formation energy", "of": {"defect": "Mg on Ga's site"}, "series": ["Guests on Ga's site in GaAl7N8 (Cm)", "Mg on Ga's site in different crystals"], "results": {"r²SCAN": {"method": {"name": "r²SCAN supercell at one k-point, searched from several starting structures in PBEsol, corrected for its size, and set against HSE06's band edges, with the energies of the states that are stable or nearly so from a larger supercell of 128 atoms", "program": "VASP 6.6.1 for the supercells and the alignment of the band edges, and our DFT code for the host's permittivities, gap in HSE06 and competing phases, with our own scripts for the search, the relaxations and the size correction", "known_error": "As it's run here, 23 levels of single acceptors were 0.20 eV from measured ones on average, or 48% of their mean depth, and mostly too deep. It gave no value for 1 more, which may be the harder ones. The tests of the method as it's run here weren't blind: the calculation, and our rules for which values count, were refined after results on those cases had been seen, though nothing was fitted to them. With earlier builds and no larger supercell, a blind test missed our pass mark on 15 acceptors, whose depths were 0.20 eV from measured ones on average (75% of the mean depth), and mostly too large. Localised holes have come out as much as 0.8 eV too deep, which for Zn in Ga₂O₃ was 108% of the measured depth. Formation energies were checked only for 8 interstitial 3d metals in Si, and were 0.43 eV (16%) from measured ones on average, and mostly too low.", "formation_energies": "They are VASP's, all raised by 0.08 eV, which is our DFT code's difference from it on single points at a charge of −1, each with its own elements. That is because VASP's PAW files here are lighter."}, "values": {"host_band_gap_in_HSE06_eV": 5.23, "stable_charges": [0, -1], "further_charges_may_be_stable": true, "transition_levels": [{"charges": "0/-1", "rests_on": "the carrier's orbital in the distorted cell without it, which avoids self-interaction", "above_valence_band_eV": 1.03, "below_conduction_band_eV": 4.2, "kind": "hole localised at the defect"}], "formation_energy_with_fermi_level_at_valence_band_top_eV": {"0": 2.15, "-1": 3.18}, "formation_energy_with_fermi_level_in_mid_gap_eV": 0.56, "growth_for_these_energies": {"favours_the_defect": "most", "chemical_potentials_from_elements_at_0_K_eV": {"Mg": -0.85, "Ga": -0.27}, "in_equilibrium_with": ["N₂ gas at 1000 K and 1 bar", "solid GaN from the Materials Project", "solid Mg₃N₂ from the Materials Project"]}, "unpaired_electrons": {"0": 1, "-1": 0}}, "bader_charges": {"method": "Bader's partition of r²SCAN's density in our DFT code, on VASP's structures and spins, in units of e. They are usually much smaller than formal charges.", "by_the_cell's_charge": {"−1": {"guest": 1.69, "atom_that_it_replaces": 1.65, "nearest_neighbours": [{"element": "N", "count": 4, "mean_charge": -2.49, "in_the_perfect_crystal": -2.29}]}}}, "second_code": {"method": "Our DFT code repeated the stable states in r²SCAN as single points on VASP's structures and spins, with its own PAW files and its own energies of the elements. It then searched each for a lower electronic state, with the spin free and the atoms held. The structures, the band edges, any change in a larger supercell and any hydrogen-like estimate are taken from the first calculation, so those aren't checked. For a localised carrier only the closed shell at its structure was repeated, since its energy is taken from that.", "levels_above_valence_band": {"(0/−1)": {"VASP_eV": 1.03, "dft_eV": 1.02, "difference_as_percent_of_the_gap": -0.2}}, "formation_energy_from_the_elements_in_mid_gap": {"VASP_eV": -0.09, "dft_eV": -0.01}, "search_by_charge": {"−1": "It found no state more than 0.05 eV lower."}}}, "HSE06": {"method": {"name": "HSE06 supercell at one k-point, with the atoms relaxed from where r²SCAN left them after a search in PBEsol, and from its own state with a further hole, and corrected for its size, with r²SCAN's changes of energy in a larger supercell of 128 atoms", "program": "Our DFT code, after the semilocal runs in VASP 6.6.1, with our own scripts for the search, the relaxations and the size correction", "known_error": "As it's run here, 22 levels of single acceptors were 0.12 eV from measured ones on average, or 29% of their mean depth. It gave no value for 2 more, which may be the harder ones. The tests of the method as it's run here weren't blind: the calculation, and our rules for which values count, were refined after results on those cases had been seen, though nothing was fitted to them. It usually binds a localised hole less deeply than the study in r²SCAN does."}, "values": {"host_band_gap_eV": 5.23, "stable_charges": [0, -1], "further_charges_may_be_stable": true, "transition_levels": [{"charges": "0/-1", "above_valence_band_eV": 0.64, "below_conduction_band_eV": 4.59}], "capture_of_a_carrier": {"charge_before": 0, "captures": "electron", "zero_phonon_line_eV": 4.59, "relaxation_energy_eV": 0.76, "mean_phonon_energy_meV": 75, "huang_rhys_factor": 10.2, "classical_barrier_to_nonradiative_capture_eV": 4.83, "emission_peak_if_radiative_eV": 3.83, "emission_width_at_300_K_eV": 0.59}}}, "DD-RSH-CAM": {"method": {"name": "DD-RSH-CAM supercell at one k-point, with the atoms relaxed from where r²SCAN left them after a search in PBEsol, and from its own state with a further hole, and corrected for its size, with r²SCAN's changes of energy in a larger supercell of 128 atoms", "program": "Our DFT code, after the semilocal runs in VASP 6.6.1, with our own scripts for the search, the relaxations and the size correction", "known_error": "As it's run here, 20 levels of single acceptors were 0.53 eV from measured ones on average, or 122% of their mean depth, and mostly too deep. We count that as a miss. It gave no value for 4 more, which may be the harder ones. The tests of the method as it's run here weren't blind: the calculation, and our rules for which values count, were refined after results on those cases had been seen, though nothing was fitted to them. Localised holes have come out over 1 eV too deep, which for Li in MgO is over 150% of the measured depth."}, "values": {"host_band_gap_eV": 5.99, "stable_charges": [1, 0, -1], "further_charges_may_be_stable": true, "transition_levels": [{"charges": "+1/0", "above_valence_band_eV": 0.47, "below_conduction_band_eV": 5.52}, {"charges": "0/-1", "above_valence_band_eV": 1.26, "below_conduction_band_eV": 4.73}], "capture_of_a_carrier": {"charge_before": 0, "captures": "electron", "zero_phonon_line_eV": 4.73, "relaxation_energy_eV": 0.87, "mean_phonon_energy_meV": 74, "huang_rhys_factor": 11.8, "classical_barrier_to_nonradiative_capture_eV": 4.3, "emission_peak_if_radiative_eV": 3.86, "emission_width_at_300_K_eV": 0.63}}}}, "agreement": "The functionals r²SCAN, HSE06 and DD-RSH-CAM agree that this defect can turn negative (an acceptor level), but not on whether it can also turn positive (a donor level): in r²SCAN and HSE06 it is stable at a charge of 0 and −1; in DD-RSH-CAM at +1, 0 and −1. A level counts here however deep it is, and needn't dope the crystal. Further charges may be stable in each. The one level that can be compared is (0/−1): r²SCAN, HSE06 and DD-RSH-CAM put it 20%, 12% and 21% of the way up their gaps, and differ by 9% of the gap. These results aren't independent: the hybrids start from r²SCAN's structures and spins, from each other's, or from their own with a further hole, and try no other charge, and r²SCAN takes HSE06's band edges.", "formation_energy_from_the_elements_in_mid_gap": {"about": "The guest comes from its element at 0 K, and any atom that it replaces returns to its own, so no compound limits their chemical potentials. The Fermi level is in the middle of HSE06's gap, and each method has its own lowest charge there. The elements have r²SCAN's structures and magnetic orders in each method, but for weak moments and moves worth under 0.05 eV, and any change that r²SCAN found in a larger supercell is added in each, unless the notes on HSE06 say otherwise. Unless it's noted otherwise, the r²SCAN and rev-vdW-DF2 values are VASP's, shifted by our DFT code's difference from it on single points in r²SCAN. The HSE06 value comes from the same code and supercells as its levels, with no dispersion forces. The rev-vdW-DF2 value comes from single points in VASP on r²SCAN's structures and spins, at each charge within 0.5 eV of the lowest in r²SCAN. HSE06's and rev-vdW-DF2's formation energies haven't been checked against measurements.", "r²SCAN": {"program": "VASP, shifted towards our DFT code", "charge": -1, "energy_eV": -0.01}, "HSE06": {"program": "our DFT code", "charge": -1, "energy_eV": 0.08, "by_charge_with_fermi_level_at_valence_band_top_eV": {"0": 2.05, "−1": 2.69}}, "rev-vdW-DF2": {"program": "VASP, shifted towards our DFT code", "charge": -1, "energy_eV": -0.09}, "agreement": {"on_the_sign": "too near zero to tell", "spread_eV": 0.17}}, "explaining_quantities": {"about": "These are for the first supercell, and the charges that came out stable, except those whose energy is only an estimate. Each functional relaxes from the last one's structure, and stops once it's predicted to gain under 8 meV more (16 in r²SCAN, after its first step), so distances may be a few hundredths of an Å off its own minimum, or still the last one's. One k-point can split bonds that should be equal, by as much as 6% for a soft centre in a narrow gap, and so a splitting of that size doesn't show a real distortion. A guest's move off its site may be false too. Orbitals are Kohn–Sham ones at the supercell's one k-point, which misses the band edges, and count from that functional's own valence-band top with no correction for the cell's charge, so they aren't transition levels. The nearest atoms needn't all be bonded.", "host_band_edges_on_r²SCAN's_structure_with_the_mean_potentials_aligned": {"r²SCAN": {"valence_band_top_eV": 0.0, "conduction_band_bottom_eV": 4.48}, "HSE06": {"valence_band_top_eV": -0.63, "conduction_band_bottom_eV": 4.59}}, "host_static_permittivity_in_r²SCAN_principal_values": [8.0, 8.0, 9.3], "r²SCAN": {"moments_and_shares": "within VASP's atomic spheres", "nearest_atoms_of_the_replaced_atom_Å": {"N": [1.94, 1.94, 1.94, 1.95]}, "by_charge": {"0": {"nearest_atoms_Å": {"N": [1.99, 1.99, 1.99, 2.18]}, "guest_off_its_site_Å": 0.1, "largest_move_of_a_host_atom_Å": 0.13, "percent_of_the_trapped_carrier_on_the_guest": 3}, "-1": {"nearest_atoms_Å": {"N": [2.02, 2.02, 2.02, 2.04]}, "guest_off_its_site_Å": 0.02, "largest_move_of_a_host_atom_Å": 0.08, "the_cell's_moment_μB": 0, "highest_filled_orbital": {"eV": 0.1, "percent_on_the_guest": 2}, "lowest_empty_orbital": {"eV": 5.58, "percent_on_the_guest": 0}}}}, "HSE06": {"moments_and_shares": "Hirshfeld's and Voronoi's, in our DFT code", "nearest_atoms_of_the_replaced_atom_Å": {"N": [1.93, 1.93, 1.94, 1.95]}, "by_charge": {"0": {"nearest_atoms_Å": {"N": [1.99, 1.99, 1.99, 2.22]}, "guest_off_its_site_Å": 0.11, "largest_move_of_a_host_atom_Å": 0.16, "the_cell's_moment_μB": 1, "moment_on_the_guest_μB": 0.03, "highest_filled_orbital": {"eV": -0.09, "percent_on_the_guest": 3}, "lowest_empty_orbital": {"eV": 1.07, "percent_on_the_guest": 5}}, "-1": {"nearest_atoms_Å": {"N": [2.02, 2.02, 2.02, 2.05]}, "guest_off_its_site_Å": 0.02, "largest_move_of_a_host_atom_Å": 0.09, "the_cell's_moment_μB": 0, "highest_filled_orbital": {"eV": 0.07, "percent_on_the_guest": 2}, "lowest_empty_orbital": {"eV": 6.33, "percent_on_the_guest": 1}}}}, "DD-RSH-CAM": {"moments_and_shares": "Hirshfeld's and Voronoi's, in our DFT code", "nearest_atoms_of_the_replaced_atom_Å": {"N": [1.93, 1.93, 1.94, 1.95]}, "by_charge": {"+1": {"nearest_atoms_Å": {"N": [1.96, 1.96, 2.15, 2.2]}, "guest_off_its_site_Å": 0.1, "largest_move_of_a_host_atom_Å": 0.19, "the_cell's_moment_μB": 2, "moment_on_the_guest_μB": 0.09, "highest_filled_orbital": {"eV": -0.19, "percent_on_the_guest": 3}, "lowest_empty_orbital": {"eV": 1.82, "percent_on_the_guest": 8}}, "0": {"nearest_atoms_Å": {"N": [1.98, 1.98, 1.98, 2.26]}, "guest_off_its_site_Å": 0.13, "largest_move_of_a_host_atom_Å": 0.17, "the_cell's_moment_μB": 1, "moment_on_the_guest_μB": 0.04, "highest_filled_orbital": {"eV": -0.12, "percent_on_the_guest": 3}, "lowest_empty_orbital": {"eV": 2.4, "percent_on_the_guest": 6}}, "-1": {"nearest_atoms_Å": {"N": [2.02, 2.02, 2.02, 2.05]}, "guest_off_its_site_Å": 0.02, "largest_move_of_a_host_atom_Å": 0.09, "the_cell's_moment_μB": 0, "highest_filled_orbital": {"eV": 0.07, "percent_on_the_guest": 2}, "lowest_empty_orbital": {"eV": 7.17, "percent_on_the_guest": 1}}}}}, "structure": {"host": {"relaxed_in": "r²SCAN", "relaxed_by": "our DFT code", "cell": {"a": 10.019, "b": 6.231, "c": 7.364, "beta": 132.87}, "sites": [["Ga", "2a", 0, 0, 0], ["Al", "2a", 0.0854, 0, 0.6667], ["Al", "2a", 0.5012, 0, 0.0005], ["Al", "2a", 0.5827, 0, 0.666], ["Al", "4b", 0.2511, 0.2502, 0.5008], ["Al", "4b", 0.3348, 0.2494, 0.1681], ["N", "2a", 0.3109, 0, 0.0007], ["N", "2a", 0.3929, 0, 0.6667], ["N", "2a", 0.8052, 0, 1], ["N", "2a", 0.8928, 0, 0.6602], ["N", "4b", 0.0613, 0.2506, 0.5008], ["N", "4b", 0.1471, 0.2548, 0.1709]], "starting_structure": "an ordered model of a disordered alloy, made by putting other elements into a structure from the Materials Project or the Crystallography Open Database and relaxing it with the learned potential PET-OMat"}, "defect_in_r²SCAN": {"supercell_vectors_Å": [[-5.009, -6.231, -5.396], [5.009, -6.231, 5.396], [-5.01, -6.231, 5.398]], "the_16_nearest_atoms_from_the_guest_by_charge_Å": {"0": [["N", 0.52, 1.66, 0.97], ["N", 0.52, -1.66, 0.96], ["N", 0.53, 0.0, -1.92], ["N", -2.18, 0.0, 0.01], ["N", 2.99, 0.0, 0.0], ["Al", 2.39, 1.56, 0.92], ["Al", 2.39, -1.56, 0.92], ["Al", 2.41, 0.0, -1.81], ["Al", -0.08, -1.55, -2.7], ["Al", -0.08, 1.55, -2.7], ["Al", -0.08, 3.12, 0.02], ["Al", -0.08, -3.12, 0.01], ["Al", -0.08, -1.57, 2.71], ["Al", -0.08, 1.57, 2.71], ["Al", -2.59, -1.61, 0.94], ["Al", -2.59, 1.61, 0.94]], "-1": [["N", 0.62, 1.66, 0.97], ["N", 0.62, -1.66, 0.97], ["N", 0.64, 0.0, -1.92], ["N", -2.04, 0.0, 0.0], ["Al", 2.48, 1.56, 0.91], ["Al", 2.48, -1.56, 0.91], ["Al", 2.49, 0.0, -1.81], ["Al", -2.51, -1.55, 0.9], ["Al", -2.51, 1.55, 0.9], ["N", 3.09, 0.0, 0.01], ["Al", -2.52, 0.0, -1.79], ["Al", 0.0, -1.54, -2.7], ["Al", 0.0, 1.54, -2.7], ["Al", 0.0, 3.11, 0.02], ["Al", 0.0, -3.11, 0.02], ["Al", 0.0, 1.57, 2.7]]}}}, "notes": {"on all the methods": ["Charges from +1 to −1 were calculated, in a supercell of 64 atoms whose images lie 9.6 Å apart. There, at one mean-value k-point, away from Γ, VASP relaxed 20 defect structures with PBEsol, and then, with r²SCAN, the best at each charge that the defect held. A relaxation stops, often at its first step in the second functional, once it is predicted to gain under 4 meV more in the first or 8 meV in the second (16 after its first step), and that gain is counted. One that runs out of steps may have up to 50 meV left. The size correction (after Kumagai and Oba) uses a static permittivity of 8.0 to 9.3 by axis. Of the structures in PBEsol, 4 began from random distortions, at a charge of −1. Where PBEsol left other forms near the best there, the lowest few were relaxed in r²SCAN too. That stage found no clearly lower state that is counted.", "Only the nearest neighbours are listed, so longer bonds may be left out.", "Every value leaves out spin–orbit coupling, which in r²SCAN hardly changes the host's gap.", "The host was relaxed with its symmetry kept. On a coarser k-mesh that both codes took, VASP's gap with the supercell's PAW files differs from our DFT code's in HSE06 by −0.008 eV (−0.2%), and in DD-RSH-CAM by −0.045 eV (−0.7%). The conduction-band bottom is set by our DFT code's gap, so depths below it from VASP's cells would change by as much against VASP's own.", "DD-RSH-CAM's share of exact exchange comes from the electronic permittivity in r²SCAN, and wasn't made self-consistent. Fitted to the screening in the random-phase approximation on r²SCAN's bands, its inverse range is 1.44 Å⁻¹.", "The search can still miss a lower structure. In 91 settled defects of a random sample, twelve further random starting structures at each charge that they held lowered the least energy at some Fermi level by over 0.1 eV in 11, in r²SCAN's first supercell. The median of those falls was 0.4 eV (17% of the gap), and the largest 1.9 eV. Counting unstable charges too, 27 of 424 states fell by over 0.1 eV. This record's values include no such further random structures.", "To scale any error here, 0.1 eV is 1.9% of this crystal's gap in HSE06. The tests and other runs of ours that the methods' notes cite mostly used earlier builds of the programs."], "on r²SCAN": ["Aligned by the mean electrostatic potential, HSE06's valence-band top lies 0.63 eV below r²SCAN's, and its conduction-band bottom 0.11 eV above r²SCAN's, whose gap is 4.48 eV with the supercell's settings. Unless it is said below, a deep level stays put while those edges move, so its depth changes by that edge's shift.", "With r²SCAN, VASP also relaxed the states that are stable or nearly so in a larger supercell, of 128 atoms whose images lie 11.8 Å apart, and corrected them likewise. That changed their energies by +0.02 eV at 0 with the hole trapped and +0.01 eV at −1. The results include those changes, while the structures are the first cell's. Any other charge takes the change of the nearest one that was repeated without a trapped carrier. Counting from the valence-band top, the first cell alone gave (0/−1) at 1.04 eV.", "At the level (0/−1) the hole is localised on a single N (one with 3 Al and 1 Mg neighbours). Its energy is taken from the orbital that it empties, in the distorted cell with that orbital filled, since r²SCAN would spread it out, and moves with the valence-band top from r²SCAN to HSE06. It isn't known whether the defect can turn positive, since no starting structure put a second hole into the first one's distortion.", "At a charge of −1, it has 4 N at 2.02 to 2.04 Å, where Ga had 4 N at 1.94 Å. At a charge of 0 the defect has the localised hole. 56% of its orbital is on one N. The N's 3 bonds to Al, of 1.85 Å, lengthen by 0.06 Å, and its bond to Mg, of 2.04 Å, lengthens by 0.14 Å.", "These energies put the crystal 2 meV per atom above its competing phases of other formulas, which is within the functional's error, so it is taken as level with them, which narrows the chemical potentials' range or fixes them.", "The following capture's numbers are only for information, and aren't settled, since the carrier is loosely trapped, and in an earlier test in GaN such a one's emission came out 0.8 eV too low, or 23% of its gap. At a charge of 0 the defect can capture an electron from the conduction-band bottom, which frees 4.20 eV. The atoms then move, by 0.9 amu^½ Å in mass-weighted distance, and give 0.70 eV to phonons, so the emission peaks at 3.50 eV. That relaxation includes its change of +0.07 eV from the first supercell to the larger one in r²SCAN. Of the first supercell's 0.63 eV, 0.22 eV is the correction for the cell's size, mostly for the ions' polarisation beyond it. The motion and its forces are only those within the cell. By the forces that set off that motion, the phonons' mean energy is 77 meV, and so the Huang–Rhys factor is 9.1. That makes the band 0.54 eV wide at half its height in the cold, and 0.57 eV at 300 K. The two states' parabolas cross 4.4 eV up, which is the classical barrier to capture without light. Any error in HSE06's gap passes into these energies.", "These further numbers aren't settled. A state at a charge of +1 isn't counted, since some of the charge is in a band. If it is counted, then by r²SCAN's own states, at +1 and −1, without the trapped one, (+1/−1) lies 0.01 eV above the valence-band top. A carrier in a wide orbital is counted from its band edge there, and moves with it from r²SCAN to HSE06. The energy of so spread a hole depends on the cell. At its one k-point, the perfect crystal's highest filled level lies 0.11 eV below the valence-band top.", "N₂ is taken as no richer than at 1000 K and 1 bar, and all else is at 0 K. With the Fermi level less than 2.05 eV below the conduction-band bottom its energy is below zero, so it would form until it had pushed the Fermi level back.", "In GaN, two holes that spread as far over their neighbours as this one still came out about 0.2 eV too deep, or 6% of its gap, in the larger supercell. HSE06 often makes so wide a gap too narrow, by a few tenths of an eV or, in the widest, by over 2 eV, so levels may lie further from one edge or both than is given, and one just inside the true gap may be missed. The edges' error also passes into the formation energies of charged states, and of those with a shallow or localised carrier.", "The chemical potentials rest on energies at 0 K in r²SCAN, by our DFT code, of the elements, the host and any competing phases, each relaxed within its symmetry and searched for lower magnetic states in small cells. Those phases were picked from lists of known and predicted crystals by earlier calculations and learned potentials' estimates, so one may have been missed. Unmeasured cells that seem to be only the host with a little of the guest weren't counted."], "on HSE06": ["Our DFT code then relaxed the perfect cell and three of the defect's structures in HSE06, on the same lattice. The perfect cell's atoms moved by up to 0.01 Å, which gained 0.01 eV, and the defect's structures were given the same moves beforehand. The valence-band top and the gap of 5.23 eV are HSE06's by our DFT code for the crystal's own cell, whose atoms were relaxed likewise, but on a k-mesh and with its symmetry kept. That hardly changed the gap.", "At each structure's end our DFT code searched for a lower electronic state, with the net spin free. The atoms were held in that search, so it can miss a state that is lower only once they have moved. For the states that count it found none more than 0.03 eV lower.", "At a charge of +1 the defect was also relaxed from this hybrid's state at a charge of 0, with a further hole put on another N nearby, which gave no clearly lower state with that hole trapped.", "With r²SCAN, VASP also relaxed the states that are stable or nearly so in a larger supercell, of 128 atoms whose images lie 11.8 Å apart, and corrected them likewise. That changed their energies by +0.02 eV at 0 and +0.01 eV at −1. HSE06 wasn't run in that cell, and its energies at those charges are given the same changes. Any other charge takes the change of the nearest one that was repeated without a trapped carrier. Where its own hole is spread and not trapped, that state takes the change of the one without it.", "As the Fermi level rises through the gap, the defect's charge goes from 0 to −1. (0/−1) lies 0.64 eV above the valence-band top and 4.59 eV below the conduction-band bottom. No positive state was found to be stable in the gap.", "Counting from the valence-band top, the study from r²SCAN's energies, in the same gap, has (0/−1) at 1.03 eV. That study's energy at a charge of 0 isn't plain r²SCAN's, whose self-interaction tends to spread a carrier. The trapped hole's energy is taken from its orbital, as calculated in the same structure without that carrier.", "At a charge of −1, it has 4 N at 2.02 to 2.05 Å, where Ga had 4 N at 1.93 Å. At a charge of 0, with one unpaired electron and 56% of the atoms' spin on one N, it has 4 N at 1.99 to 2.22 Å, where Ga had 4 N at 1.93 Å.", "The defect's own relaxation in HSE06 gained 0.02 eV at 0 and 0.01 eV at −1. With self-interaction taken out, the study in r²SCAN traps a hole 1.03 eV from the valence-band top, at a charge of 0. Methods can differ by half an eV or more on such a carrier, even on one structure.", "At a charge of 0 the defect can capture an electron from the conduction-band bottom, which frees 4.59 eV. The atoms then move, by 1.0 amu^½ Å in mass-weighted distance, and give 0.76 eV to phonons, so the emission peaks at 3.83 eV. That relaxation includes its change of +0.07 eV from the first supercell to the larger one in r²SCAN. Of the first supercell's 0.69 eV, 0.21 eV is the correction for the cell's size, mostly for the ions' polarisation beyond it. The motion and its forces are only those within the cell. By the forces that set off that motion, the phonons' mean energy is 75 meV, and so the Huang–Rhys factor is 10. That makes the band 0.56 eV wide at half its height in the cold, and 0.59 eV at 300 K. The two states' parabolas cross 4.8 eV up, which is the classical barrier to capture without light. Any error in HSE06's gap passes into these energies. Stiff modes rule the phonons' mean energy, so the Huang–Rhys factor is a lower bound. This hybrid's light, as it's calculated here, wasn't checked against measurement.", "HSE06 often makes so wide a gap too narrow, by a few tenths of an eV or, in the widest, by over 2 eV, so levels may lie further from one edge or both than is given, and one just inside the true gap may be missed.", "The search can miss holes that are trapped on separate anions, and the hybrid was given a further start for them only where its notes say so, on one choice of atoms. So a state with several holes may lie lower than any here, by some tenths of an eV or more, which would move or add levels on the valence band's side."], "on DD-RSH-CAM": ["Our DFT code then relaxed the perfect cell and three of the defect's structures in DD-RSH-CAM, on the same lattice. The perfect cell's atoms moved by up to 0.01 Å, which gained 0.00 eV, and the defect's structures were given the same moves beforehand. The valence-band top and the gap of 5.99 eV are DD-RSH-CAM's by our DFT code for the crystal's own cell, whose atoms were relaxed likewise, but on a k-mesh and with its symmetry kept. That hardly changed the gap. DD-RSH-CAM's share of exact exchange falls from 100% at short range to 23% at long range, which is the inverse of the crystal's electronic permittivity, and is half way between at 0.3 Å.", "At each structure's end our DFT code searched for a lower electronic state, with the net spin free. The atoms were held in that search, so it can miss a state that is lower only once they have moved. For the states that count it found none more than 0.03 eV lower.", "At a charge of +1 the defect was also relaxed from this hybrid's state at a charge of 0, with a further hole put on another N nearby, which gave the state that counts, whose gain on relaxing is from there. It takes the larger supercell's change at 0, whatever is said of its own charge.", "With r²SCAN, VASP also relaxed the states that are stable or nearly so in a larger supercell, of 128 atoms whose images lie 11.8 Å apart, and corrected them likewise. That changed their energies by +0.02 eV at 0 and +0.01 eV at −1. DD-RSH-CAM wasn't run in that cell, and its energies at those charges are given the same changes. Any other charge takes the change of the nearest one that was repeated without a trapped carrier. Where its own hole is spread and not trapped, that state takes the change of the one without it.", "As the Fermi level rises through the gap, the defect's charge goes from +1 to 0, then −1. (+1/0) lies 0.47 eV above the valence-band top and 5.52 eV below the conduction-band bottom. (0/−1) lies 1.26 eV above the valence-band top and 4.73 eV below the conduction-band bottom.", "Counting from the valence-band top, the study from r²SCAN's energies, in HSE06's gap of 5.2 eV, has (0/−1) at 1.03 eV. That puts (0/−1) 4.20 eV below HSE06's conduction-band bottom. That study's energy at a charge of 0 isn't plain r²SCAN's, whose self-interaction tends to spread a carrier. The trapped hole's energy is taken from its orbital, as calculated in the same structure without that carrier.", "At a charge of −1, it has 4 N at 2.02 to 2.05 Å, where Ga had 4 N at 1.94 Å. At a charge of 0, with one unpaired electron and 64% of the atoms' spin on one N, it has 4 N at 1.98 to 2.26 Å, where Ga had 4 N at 1.94 Å. At a charge of +1, with two unpaired electrons and 64% of the atoms' spin on two N, it has 4 N at 1.96 to 2.20 Å, where Ga had 4 N at 1.94 Å.", "The defect's own relaxation in DD-RSH-CAM gained 0.47 eV at +1, 0.04 eV at 0 and 0.01 eV at −1. With self-interaction taken out, the study in r²SCAN traps a hole 1.03 eV from the valence-band top, at a charge of 0. Methods can differ by half an eV or more on such a carrier, even on one structure.", "At a charge of 0 the defect can capture an electron from the conduction-band bottom, which frees 4.73 eV. The atoms then move, by 1.2 amu^½ Å in mass-weighted distance, and give 0.87 eV to phonons, so the emission peaks at 3.86 eV. Of that relaxation, 0.22 eV is the correction for the cell's size, mostly for the ions' polarisation beyond it. The motion and its forces are only those within the cell. By the forces that set off that motion, the phonons' mean energy is 74 meV, and so the Huang–Rhys factor is 12. That makes the band 0.60 eV wide at half its height in the cold, and 0.63 eV at 300 K. The two states' parabolas cross 4.3 eV up, which is the classical barrier to capture without light. Any error in DD-RSH-CAM's gap passes into these energies. Stiff modes rule the phonons' mean energy, so the Huang–Rhys factor is a lower bound. This hybrid's light, as it's calculated here, wasn't checked against measurement.", "The search can miss holes that are trapped on separate anions, and the hybrid was given a further start for them only where its notes say so, on one choice of atoms. So a state with several holes may lie lower than any here, by some tenths of an eV or more, which would move or add levels on the valence band's side.", "A further hole began with its spin parallel to the others. "]}, "run_times": ["HSE06 single point, with a search for lower states, in our DFT code, 2 runs (64 atoms): 79 to 99 s each on 8 vCPUs (AMD EPYC, Intel Xeon).", "HSE06 relaxation, with a search for lower states, in our DFT code, 4 runs (64 atoms): 53 to 476 s each on 8 vCPUs (AMD EPYC).", "HSE06 band edges of the host in our DFT code (16 atoms): 16 s on 16 vCPUs (AMD EPYC).", "HSE06 relaxation of the host's own cell in our DFT code (16 atoms): 155 s on 8 vCPUs (Intel Xeon).", "HSE06 band edges of the host in our DFT code (16 atoms): 84 s on 8 vCPUs (Intel Xeon).", "DD-RSH-CAM single point, with a search for lower states, in our DFT code, 2 runs (64 atoms): 56 to 124 s each on 8 vCPUs (AMD EPYC).", "DD-RSH-CAM relaxation, with a search for lower states, in our DFT code, 4 runs (64 atoms): 70 to 739 s each on 8 vCPUs (AMD EPYC, Intel Xeon).", "DD-RSH-CAM band edges of the host in our DFT code (16 atoms): 28 s on 16 vCPUs (AMD EPYC).", "DD-RSH-CAM relaxation of the host's own cell in our DFT code (16 atoms): 94 s on 8 vCPUs (AMD EPYC).", "DD-RSH-CAM band edges of the host in our DFT code (16 atoms): 79 s on 8 vCPUs (AMD EPYC).", "HSE06 single point of a reference in our DFT code, 2 runs (2 to 4 atoms): 24 to 38 s each on 8 vCPUs (AMD EPYC).", "r²SCAN single point, with a search for lower states, in our DFT code, 3 runs (64 atoms): 20 to 91 s each on 8 vCPUs (AMD EPYC, Intel Xeon).", "r²SCAN single point of a reference in our DFT code, 2 runs (2 to 4 atoms): 3 to 4 s each on 8 vCPUs (AMD EPYC)."]}